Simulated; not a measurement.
{"formula": "C12H14ClN5O4", "space_group": "P-1", "property": "electric field gradients and quadrupole couplings", "method": {"name": "r²SCAN+rVV10", "program": "dft", "known_error": "In our tests on 74 crystals, 83 quadrupole couplings of various elements lay typically 10% from the measured ones, and within 25% four times in five, though small ones can be far off."}, "notes": ["The gradients are for atoms at rest. Vzz is the tensor's principal value of largest size. A coupling is the size of eQVzz/h, for the isotope's tabulated quadrupole moment Q (Stone, IAEA, INDC(NDS)-0833, 2021). A site's number counts its element's sites in the structure's order.", "Our tests had no ²H, and no ¹⁴N in a molecule. Where water or a CH₃, NH₃ or NH₄ group turns, a measured coupling is an average, and can be far smaller.", "The remaining notes are on the crystal's structure and ground state.", "In a crystal of molecules, the gap in r²SCAN+rVV10 was typically 35 to 45% narrower than by G₀W₀ in our tests."], "caution": "Some of these results are doubtful; see the notes after them.", "structure": {"cell": {"a": 5.128, "b": 10.78, "c": 12.704, "alpha": 73.11, "beta": 87.52, "gamma": 77.88}, "sites": [["C", "2i", -0.0121, 0.1479, 0.4143], ["C", "2i", 0.1298, 0.3885, 0.7408], ["C", "2i", 0.2195, 0.0273, 0.2996], ["C", "2i", 0.2371, 0.6398, 0.0297], ["C", "2i", 0.2363, 0.1497, 0.8607], ["C", "2i", 0.3407, 0.3729, 0.4872], ["C", "2i", 0.4044, 0.4729, 0.8027], ["C", "2i", 0.4307, 0.456, 0.1673], ["C", "2i", 0.4434, 0.3397, 0.8675], ["C", "2i", 0.4631, 0.7998, 0.3586], ["C", "2i", 0.4793, 0.9371, 0.284], ["C", "2i", 0.4846, 0.0562, 0.8377], ["H", "2i", -0.025, 0.3709, 0.6951], ["H", "2i", 0.0423, 0.7561, 0.6479], ["H", "2i", 0.0494, 0.7784, 0.8946], ["H", "2i", 0.0237, 0.158, 0.4947], ["H", "2i", 0.0496, 0.3748, 0.0685], ["H", "2i", 0.061, 0.1443, 0.8178], ["H", "2i", 0.1834, 0.8973, 0.5851], ["H", "2i", 0.1771, 0.3882, 0.4301], ["H", "2i", 0.198, 0.1234, 0.9488], ["H", "2i", 0.3057, 0.4474, 0.5315], ["H", "2i", 0.3392, 0.924, 0.1303], ["H", "2i", 0.3563, 0.0315, 0.6863], ["H", "2i", 0.4691, 0.9547, 0.8825], ["H", "2i", 0.471, 0.6261, 0.5559], ["O", "2i", 0.0262, 0.0598, 0.2386], ["O", "2i", 0.228, 0.0625, 0.3912], ["O", "2i", 0.2934, 0.7399, 0.3502], ["O", "2i", 0.3455, 0.2436, 0.5641], ["N", "2i", 0.0507, 0.689, 0.9492], ["N", "2i", 0.2072, 0.5009, 0.7239], ["N", "2i", 0.2564, 0.5093, 0.0859], ["N", "2i", 0.2648, 0.2872, 0.8257], ["N", "2i", 0.3832, 0.7209, 0.05], ["Cl", "2i", 0.4481, 0.2906, 0.2374]], "relaxed_in": "r²SCAN+rVV10", "starting_structure": "a measured one from the Crystallography Open Database"}, "values": {"sites": {"C1": {"Vzz_1e21_V_per_m2": 5.35, "asymmetry": 0.08}, "C2": {"Vzz_1e21_V_per_m2": -2.68, "asymmetry": 0.08}, "C3": {"Vzz_1e21_V_per_m2": 3.48, "asymmetry": 0.92}, "C4": {"Vzz_1e21_V_per_m2": 1.99, "asymmetry": 0.46}, "C5": {"Vzz_1e21_V_per_m2": 3.57, "asymmetry": 0.32}, "C6": {"Vzz_1e21_V_per_m2": 5.28, "asymmetry": 0.04}, "C7": {"Vzz_1e21_V_per_m2": -0.98, "asymmetry": 0.52}, "C8": {"Vzz_1e21_V_per_m2": -2.98, "asymmetry": 0.23}, "C9": {"Vzz_1e21_V_per_m2": -2.16, "asymmetry": 0.56}, "C10": {"Vzz_1e21_V_per_m2": 3.34, "asymmetry": 0.94}, "C11": {"Vzz_1e21_V_per_m2": -1.29, "asymmetry": 0.38}, "C12": {"Vzz_1e21_V_per_m2": 1.34, "asymmetry": 0.86}, "H1": {"Vzz_1e21_V_per_m2": 2.74, "asymmetry": 0.1, "isotope": "2H", "quadrupole_coupling_size_MHz": 0.189, "highest_NQR_line_MHz": 0.147}, "H2": {"Vzz_1e21_V_per_m2": 2.63, "asymmetry": 0.09, "isotope": "2H", "quadrupole_coupling_size_MHz": 0.182, "highest_NQR_line_MHz": 0.141}, "H3": {"Vzz_1e21_V_per_m2": 3.58, "asymmetry": 0.17, "isotope": "2H", "quadrupole_coupling_size_MHz": 0.247, "highest_NQR_line_MHz": 0.196}, "H4": {"Vzz_1e21_V_per_m2": 2.75, "asymmetry": 0.09, "isotope": "2H", "quadrupole_coupling_size_MHz": 0.19, "highest_NQR_line_MHz": 0.147}, "H5": {"Vzz_1e21_V_per_m2": 3.17, "asymmetry": 0.2, "isotope": "2H", "quadrupole_coupling_size_MHz": 0.219, "highest_NQR_line_MHz": 0.175}, "H6": {"Vzz_1e21_V_per_m2": 2.65, "asymmetry": 0.06, "isotope": "2H", "quadrupole_coupling_size_MHz": 0.183, "highest_NQR_line_MHz": 0.14}, "H7": {"Vzz_1e21_V_per_m2": 2.75, "asymmetry": 0.1, "isotope": "2H", "quadrupole_coupling_size_MHz": 0.19, "highest_NQR_line_MHz": 0.148}, "H8": {"Vzz_1e21_V_per_m2": 2.7, "asymmetry": 0.1, "isotope": "2H", "quadrupole_coupling_size_MHz": 0.187, "highest_NQR_line_MHz": 0.145}, "H9": {"Vzz_1e21_V_per_m2": 2.7, "asymmetry": 0.06, "isotope": "2H", "quadrupole_coupling_size_MHz": 0.186, "highest_NQR_line_MHz": 0.143}, "H10": {"Vzz_1e21_V_per_m2": 2.71, "asymmetry": 0.09, "isotope": "2H", "quadrupole_coupling_size_MHz": 0.187, "highest_NQR_line_MHz": 0.145}, "H11": {"Vzz_1e21_V_per_m2": 2.72, "asymmetry": 0.02, "isotope": "2H", "quadrupole_coupling_size_MHz": 0.188, "highest_NQR_line_MHz": 0.142}, "H12": {"Vzz_1e21_V_per_m2": 2.67, "asymmetry": 0.01, "isotope": "2H", "quadrupole_coupling_size_MHz": 0.184, "highest_NQR_line_MHz": 0.139}, "H13": {"Vzz_1e21_V_per_m2": 2.63, "asymmetry": 0.05, "isotope": "2H", "quadrupole_coupling_size_MHz": 0.182, "highest_NQR_line_MHz": 0.138}, "H14": {"Vzz_1e21_V_per_m2": 2.68, "asymmetry": 0.1, "isotope": "2H", "quadrupole_coupling_size_MHz": 0.186, "highest_NQR_line_MHz": 0.144}, "O1": {"Vzz_1e21_V_per_m2": -15.0, "asymmetry": 0.01, "isotope": "17O", "quadrupole_coupling_size_MHz": 9.26, "highest_NQR_line_MHz": 2.78}, "O2": {"Vzz_1e21_V_per_m2": 15.1, "asymmetry": 0.32, "isotope": "17O", "quadrupole_coupling_size_MHz": 9.36, "highest_NQR_line_MHz": 2.75}, "O3": {"Vzz_1e21_V_per_m2": -14.4, "asymmetry": 0.02, "isotope": "17O", "quadrupole_coupling_size_MHz": 8.93, "highest_NQR_line_MHz": 2.68}, "O4": {"Vzz_1e21_V_per_m2": 15.2, "asymmetry": 0.28, "isotope": "17O", "quadrupole_coupling_size_MHz": 9.42, "highest_NQR_line_MHz": 2.78}, "N1": {"Vzz_1e21_V_per_m2": -7.69, "asymmetry": 0.33, "isotope": "14N", "quadrupole_coupling_size_MHz": 3.8, "highest_NQR_line_MHz": 3.16}, "N2": {"Vzz_1e21_V_per_m2": -7.29, "asymmetry": 0.24, "isotope": "14N", "quadrupole_coupling_size_MHz": 3.6, "highest_NQR_line_MHz": 2.92}, "N3": {"Vzz_1e21_V_per_m2": -7.26, "asymmetry": 0.47, "isotope": "14N", "quadrupole_coupling_size_MHz": 3.59, "highest_NQR_line_MHz": 3.12}, "N4": {"Vzz_1e21_V_per_m2": -6.16, "asymmetry": 0.1, "isotope": "14N", "quadrupole_coupling_size_MHz": 3.04, "highest_NQR_line_MHz": 2.36}, "N5": {"Vzz_1e21_V_per_m2": -7.03, "asymmetry": 0.52, "isotope": "14N", "quadrupole_coupling_size_MHz": 3.47, "highest_NQR_line_MHz": 3.05}, "Cl": {"Vzz_1e21_V_per_m2": 33.8, "asymmetry": 0.17, "Vzz_axis": "towards a neighbouring C", "isotope": "35Cl", "quadrupole_coupling_size_MHz": 66.9, "highest_NQR_line_MHz": 33.6}}}, "ground_state": {"method": "r²SCAN+rVV10", "program": "dft", "energy_above_hull_meV_per_atom": 235, "magnetic_order": "none"}, "notes_on_the_results": {"notes": ["By Löwdin's projections, Cl's p orbital along the axis of Vzz holds 1.28 electrons, and the two across it 1.92 each on average. These counts move charge from anions to cations, so they compare only between sites with like neighbours, and to about 0.03 electron. In our tests such counts followed large changes of a gradient, but not always those of about 10%.", "Where the asymmetry is near 1, Vzz's sign and axis say little.", "The remaining notes are on the crystal's structure and ground state.", "Its volume ends 8% smaller than in the measured structure from which it began. The calculation leaves out thermal and zero-point expansion."]}, "run_times": {"this_property": ["r²SCAN+rVV10 single point with electric field gradients (72 atoms, 84 k-points): 49 s on 16 vCPUs (Intel Xeon).", "r²SCAN+rVV10 single point (72 atoms, 84 k-points): 42 s on 16 vCPUs (AMD EPYC).", "Together these used 24 vCPU-minutes."]}}